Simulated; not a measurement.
{"formula": "La3Pd4", "space_group": "R-3", "property": "orbital make-up of the electronic states", "method": {"name": "r²SCAN, with Löwdin's projections of the states", "program": "our DFT code", "known_error": "In our tests on 61 crystals, our DFT code and VASP agreed within 0.05 eV on a centre and 1 point on a share nine times in ten, but another choice of orbitals often changes a share by 10 to 60% of itself, and typically moves a centre by 0.1 eV, or by 0.3 for an early metal's d and 0.7 for a metal's p."}, "notes": ["Our DFT code projects the states on free atoms' orbitals, made orthogonal by Löwdin's method, and our own script averages over energy, so counts and shares are approximate.", "A shell's centre is the mean energy of the middle 80% of its filled states, over all its element's atoms, and its marks are the means around their 10% and 90% points. Its count includes its share of the bonds, so a formally empty shell has one too.", "Energies are from the Fermi level, and states are counted down to −12 eV, or −17 for La 5d. A shell may have gaps between its marks, so its centre is a mean and needn't be a level. Weight in a distant band can pull a mark far out, and the centre too.", "Densities of states are of both spins, and are converged to about 5%, except beside narrow peaks and in dips. Those at the Fermi level are averaged over about 0.1 eV, so beside a steep edge they take in its tail.", "The rest of the states lies in shells that aren't named, such as most elements' outer s, or in no orbital, as between the atoms. Most metals' empty p shells aren't projected on, so their neighbours' counts and shares take in part of that weight.", "The d shell of La is wide enough to take in part of the neighbours' states, so its weight in the filled states and at the Fermi level can be too high.", "The f shell of La is empty in the free atom, so its count is mixed in from other states, and its weight in the filled states and at the Fermi level depends much on the projection."], "values": {"filled_shells": {"La 5d": {"electrons_per_atom": 2.0, "centre_eV": -2.46, "lower_mark_eV": -4.2, "upper_mark_eV": -0.4}, "La 4f": {"electrons_per_atom": 0.2, "centre_eV": -2.48, "lower_mark_eV": -3.9, "upper_mark_eV": -0.4}, "Pd 4d": {"electrons_per_atom": 9.2, "centre_eV": -3.26, "lower_mark_eV": -4.1, "upper_mark_eV": -2.2}}, "states_at_the_fermi_level_per_eV_per_atom": 0.6, "mean_states_per_eV_per_atom_in_ranges_from_the_fermi_level": {"−1.5 to 0 eV": 0.44, "−0.3 to 0 eV": 0.43, "0 to 0.3 eV": 0.76, "0 to 1.5 eV": 0.91}, "shares_at_the_fermi_level_percent": {"La 5d": 62, "Pd 4d": 10, "La 4f": 6, "the rest": 22}, "states_at_the_fermi_level_per_eV_per_atom_of_its_element": {"La 5d": 0.87, "La 4f": 0.083, "Pd 4d": 0.1}}, "structure": {"cell": {"a": 14.001, "c": 5.817}, "sites": [["La", "18f", 0.042, 0.209, 0.2394], ["Pd", "3a", 0, 0, 0], ["Pd", "3b", 0, 0, 0.5], ["Pd", "18f", 0.0523, 0.4441, 0.3863]], "relaxed_in": "r²SCAN", "starting_structure": "a calculated one from the Materials Project"}, "ground_state": {"method": "r²SCAN", "program": "our DFT code", "energy_above_hull_meV_per_atom": 8, "magnetic_order": "none"}, "notes_on_the_results": {"notes": ["Within 1.5 eV of the Fermi level the density of states, per eV and atom and averaged over about 0.1 eV, is highest (1.30) at +1.30 eV. Within 1.5 eV of the Fermi level it is lowest (0.31) at −0.70 eV."]}, "run_times": {"this_property": ["Our DFT code, r²SCAN single point with density of states (14 atoms, 7×7×7 k-mesh, 13×13×13 k-mesh for the density of states): 1.7 min on 16 vCPUs (AMD EPYC)."]}}